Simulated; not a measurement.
{"formula": "Fe10Al6B", "space_group": "P-31m", "property": "orbital make-up of the electronic states", "method": {"name": "r²SCAN, with Löwdin's projections of the states", "program": "our DFT code", "known_error": "In our tests on 61 crystals, our DFT code and VASP agreed within 0.05 eV on a centre and 1 point on a share nine times in ten, but another choice of orbitals often changes a share by 10 to 60% of itself, and typically moves a centre by 0.1 eV, or by 0.3 for an early metal's d and 0.7 for a metal's p."}, "notes": ["Our DFT code projects the states on free atoms' orbitals, made orthogonal by Löwdin's method, and our own script averages over energy, so counts and shares are approximate.", "A shell's centre is the mean energy of the middle 80% of its filled states, over all its element's atoms, and its marks are the means around their 10% and 90% points. Its count includes its share of the bonds, so a formally empty shell has one too.", "Energies are from the Fermi level, and states are counted down to −12 eV, or −17 for Al 3p and B 2p. A shell may have gaps between its marks, so its centre is a mean and needn't be a level. Weight in a distant band can pull a mark far out, and the centre too.", "Densities of states are of both spins, and are converged to about 5%, except beside narrow peaks and in dips. Those at the Fermi level are averaged over about 0.1 eV, so beside a steep edge they take in its tail.", "The rest of the states lies in shells that aren't named, such as most elements' outer s, or in no orbital, as between the atoms. Most metals' empty p shells aren't projected on, so their neighbours' counts and shares take in part of that weight.", "The remaining notes are on the crystal's structure and ground state.", "r²SCAN puts the magnetic metals Cr, Fe and Co too low in energy beside many of their compounds, so one that has been made can seem unstable, most of all where that element is among its competing phases.", "r²SCAN can give a metal moments that are too large, or that the real one lacks, and can choose the wrong order."], "values": {"filled_shells": {"Fe 3d": {"electrons_per_atom": 6.8, "centre_eV": -2.82, "lower_mark_eV": -4.7, "upper_mark_eV": -1.0}, "Al 3p": {"electrons_per_atom": 2.6, "centre_eV": -3.8, "lower_mark_eV": -7.6, "upper_mark_eV": -1.1}, "B 2p": {"electrons_per_atom": 2.8, "centre_eV": -4.22, "lower_mark_eV": -6.8, "upper_mark_eV": -1.4}}, "states_at_the_fermi_level_per_eV_per_atom": 0.54, "mean_states_per_eV_per_atom_in_ranges_from_the_fermi_level": {"−1.5 to 0 eV": 0.63, "−0.3 to 0 eV": 0.5, "0 to 0.3 eV": 0.68, "0 to 1.5 eV": 0.67}, "shares_at_the_fermi_level_percent": {"Fe 3d": 80, "Al 3p": 11, "B 2p": 2, "the rest": 6}, "states_at_the_fermi_level_per_eV_per_atom_of_its_element": {"Fe 3d": 0.73, "Al 3p": 0.17, "B 2p": 0.23}}, "structure": {"cell": {"a": 7.112, "c": 4.744}, "sites": [["Fe", "2c", "1/3", "2/3", 0], ["Fe", "2d", "1/3", "2/3", 0.5], ["Fe", "6k", 0.2315, 0, 0.2663], ["Al", "6k", 0.4025, 0, 0.7529], ["B", "1a", 0, 0, 0]], "relaxed_in": "r²SCAN", "starting_structure": "a calculated one from the Alexandria database"}, "ground_state": {"method": "r²SCAN", "program": "our DFT code", "energy_above_hull_meV_per_atom": 122, "magnetic_order": "ferromagnetic"}, "notes_on_the_results": {"notes": ["Within 1.5 eV of the Fermi level the density of states, per eV and atom and averaged over about 0.1 eV, is highest (0.96) at the lower end of that range. Within 1.5 eV of the Fermi level it is lowest (0.39) at −0.35 eV."]}, "run_times": {"this_property": ["Our DFT code, r²SCAN single point with density of states (17 atoms, 288 k-points, 1,694-point k-mesh for the density of states, spin-polarised): 62 s on 16 vCPUs (AMD EPYC)."]}}